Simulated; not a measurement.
{"formula": "CrAu4", "space_group": "I4/m", "property": "phonon-limited electrical resistivity", "method": {"name": "Harmonic phonons and their coupling to each spin's electrons by linear response in PBEsol, without spin–orbit coupling, and then the Boltzmann equation with the spins held in the ground state's order, whose result our own script scales to the converged plasma energies", "program": "dft", "known_error": "It leaves out magnons and disorder of the spins, and in our tests it gave 0.24 to 0.79 times the measured resistivities of seven magnets that are ordered at 300 K, and Fe's current a polarisation of 21%, against 77% measured in a film (arXiv:2412.20531)."}, "notes": ["The mesh of phonons stands for a supercell 12 Å wide.", "The resistivity that is given without an axis is the inverse of the conductivity's mean over directions, any mean free path is a mean too, and each plasma energy a root mean square.", "Magnons and disorder of the spins are left out. They add to the resistivity and mix the two spins' currents, the more so the nearer the ordering temperature is, which isn't calculated here. Spin–orbit coupling, which mixes the spins, is left out too, and may matter with Au.", "A magnet's phonons are interpolated plainly, with no correction from the mesh for the Fermi surface, which can put λ a fifth or more off.", "These numbers are for spins that are held in order, which can itself make directions differ. If the real crystal orders only below 300 K, or not at all, then at 300 K its current isn't polarised, and any disordered moments may scatter more than the phonons do.", "It's in PBEsol since the DFT code's linear response in r²SCAN doesn't take magnets.", "The remaining notes are on the crystal's structure and ground state.", "r²SCAN can give a metal moments that are too large, or that the real one lacks, and can choose the wrong order."], "caution": "Some of these results are doubtful; see the notes after them.", "structure": {"cell": {"a": 6.444, "c": 4.108}, "sites": [["Cr", "2a", 0, 0, 0], ["Au", "8h", 0.2031, 0.397, 0]], "relaxed_in": "r²SCAN", "starting_structure": "a calculated one from the Materials Project"}, "values": {"resistivity_300K_microohm_cm": 8.0, "resistivity_by_axis_300K_microohm_cm": {"a": 10, "c": 5.6}, "current_weighted_mean_free_path_300K_nm": 23, "size_of_the_currents_spin_polarisation_percent": 0, "carriers_by_spin": {"each": {"plasma_energy_eV": 3.0, "states_at_fermi_level_per_eV_per_atom": 0.14, "electron_phonon_coupling_lambda": 0.12, "transport_electron_phonon_coupling": 0.12}}}, "ground_state": {"method": "r²SCAN", "program": "dft", "energy_above_hull_meV_per_atom": 0, "magnetic_order": "antiferromagnetic"}, "notes_on_the_results": {"notes": ["The values aren't for the structure given, but for the one to which it relaxes again in PBEsol, where its volume is 3.6% smaller. The moments within its atoms' spheres are 8% below the ground state's.", "The two spins conduct alike along every direction, so the current isn't polarised.", "Any mean free path isn't scaled to the converged plasma energies, and its convergence wasn't checked. With an eighth of the points on the mesh for the Fermi surface, the resistivity differs by up to 5%. For a spin that carries much of the current, the density of states on the mesh for the Fermi surface is 4% above the converged one, so λ is probably about as much too high. The phonons' own mesh wasn't refined. At q = (0.5, 0, 0) and q = (0.5, 0, 0.5) in the reciprocal axes of the cell that is given, where a distortion would double the magnetic cell, the phonons are merely interpolated, so an instability there could be missed."]}, "run_times": {"this_property": ["PBEsol single point, 2 runs (10 atoms, spin-polarised): 8 s (48 k-points) and 17 s (512 k-points) on 4 vCPUs (AMD EPYC).", "PBEsol relaxation (10 atoms, 216 k-points, spin-polarised, 5 steps): 13 s on 16 vCPUs (AMD EPYC).", "PBEsol DFPT electron–phonon coupling with its ground state and Boltzmann resistivity (10 atoms, 216 k-points, 8-point q-mesh, 4,096-point fine k- and q-mesh, spin-polarised): 47 min on 60 vCPUs (AMD EPYC).", "Together these used 47 vCPU-hours."]}}